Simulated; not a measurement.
{"formula": "ZnIn2Se4", "space_group": "P-42m", "property": "relaxed structure and formation energy", "method": {"name": "r²SCAN+rVV10", "program": "dft", "known_error": "On compounds with a large volume per atom in our tests, it missed measured formation enthalpies by 0.06 eV per atom and volumes by 1.7% on average. Its competing phases and elements may have used one too. Put on one zero, their energies agreed within 0.13 meV per atom in nine of ten, but about one magnetic run in fifty ended in another state."}, "notes": ["A learned potential took the relaxation's first steps, and DFT finished it. No distortion of lower symmetry was looked for, except any that an order of spins or orbitals brings, so the crystal may be unstable against one.", "The hull is built from a list of measured and predicted phases of these elements, in the same method. Most of those were relaxed by a learned potential and then loosely by DFT, which in a few left the potential's cell as it was.", "The formation energy is relative to hcp Zn, fcc In and trigonal Se.", "The gap in r²SCAN+rVV10 is typically 20 to 30% too narrow, by our tests."], "structure": {"cell": {"a": 5.76, "c": 5.657}, "sites": [["Zn", "1a", 0, 0, 0], ["In", "2f", 0.5, 0, 0.5], ["Se", "4n", 0.2632, 0.2632, 0.2155]], "relaxed_in": "r²SCAN+rVV10", "before_relaxation": {"source": "a calculated one from the Alexandria database", "space_group": "P-42m", "cell": {"a": 5.857, "c": 5.758}, "sites": [["Zn", "1a", 0, 0, 0], ["In", "2f", 0.5, 0, 0.5], ["Se", "4n", 0.2624, 0.2624, 0.2167]]}}, "values": {"formation_energy_eV_per_atom": -0.735, "energy_above_hull_meV_per_atom": 0, "cohesive_energy_eV_per_atom": 3.28, "band_gap_eV": 1.39, "gap_is_direct": true, "least_direct_gap_eV": 1.39, "density_g_per_cm3": 5.4, "volume_Å3_per_atom": 26.81, "magnetic_order": "none", "dimensions_of_bonding": 3, "is_polar": false, "nearest_neighbours_Å": {"Zn–Se": 2.47, "In–Se": 2.6}, "neighbours": {"Zn": "4 Se at 2.47 Å [ZnSe₄ tetrahedron, angles 104 to 121°]", "In": "4 Se at 2.60 Å [InSe₄ tetrahedron, angles 103 to 117°]", "Se": "1 Zn at 2.47 Å and 2 In at 2.60 Å"}, "lowest_mixture_of_other_formulas": [{"formula": "In2Se3", "space_group": "I4_1/amd", "share_of_atoms": 0.714, "formation_energy_eV_per_atom": -0.674, "structure_is_by_analogy": true}, {"formula": "ZnSe", "space_group": "F-43m", "share_of_atoms": 0.286, "formation_energy_eV_per_atom": -0.828, "structure_is_from": "the Materials Project"}], "energy_above_that_mixture_meV_per_atom": -17}, "measured": ["Measured on ZnIn2Se4 (phase not stated): band gap 1.82 eV (one of three discrepant reported values).", "Measured on ZnIn2Se4 (phase not stated): band gap 1.82 eV (single crystal, photoelectric measurements).", "Measured on ZnIn2Se4 (I-4): band gap 1.82 eV.", "Measured on ZnIn2Se4 (defect chalcopyrite, I-4): density 5.44 g/cm³.", "Measured on ZnIn2Se4 (phase not stated): smallest direct gap 2.0 eV.", "Measured on ZnIn2Se4 (alloy, I-42m): smallest direct gap 1.82 eV.", "Measured on ZnIn2Se4 (I-4): volume 26.60 Å³/atom (diffraction)."], "notes_on_the_results": {"notes": ["Through its 4 Se, Zn shares corners with 8 In. Through its 4 Se, In shares corners with 4 Zn and 4 In (In–Se–In 103°).", "Another structure of this formula, a measured one (COD 1537376) in space group I-4, lies 2 meV per atom below the crystal, which counts as a tie, and has nearly the same volume.", "The relaxed crystal is itself among the listed phases, one built by analogy with a form of CdIn₂Se₄.", "No moments survive from a start with parallel spins.", "The band gap is direct, at Γ."]}, "run_times": {"relaxation_and_ground_state": ["The learned potential PET-MAD, first guess at the structure, which DFT may not use (7 atoms): 13 s on 4 vCPUs (Intel Xeon).", "r²SCAN+rVV10 single point, 2 runs (7 atoms): 12 s (48 k-points, spin-polarised) and 20 s (200 k-points) on 4 vCPUs (AMD EPYC).", "r²SCAN+rVV10 relaxation (7 atoms, 48 k-points, 5 steps): 17 s on 4 vCPUs (AMD EPYC).", "r²SCAN+rVV10 single point with band energies, 2 runs (7 atoms, 48 k-points): 12 s (bands at 3 k-points) and 14 s (bands at 54 k-points) on 4 vCPUs (AMD EPYC).", "Together these used 5.9 vCPU-minutes."]}}